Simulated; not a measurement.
{"formula": "La8Cu3O16", "space_group": "P1", "property": "surface energy and band edges", "of": {"face": "(0 0 1)", "terminations": ["Cu2O2, with 2 O at 0.64 Å beneath it as cut", "2 O, with 2 La at 0.67 Å beneath it as cut"]}, "method": {"name": "r²SCAN on a slab", "program": "dft", "known_error": "We haven't tested such a face's values against measurement."}, "notes": ["The slab was started in the crystal's magnetic order, and no other was tried at the face.", "The surface stress is rough: in our test on one face of a metal, it went from 0.8 to 1.9 N/m with the mesh and the thickness.", "The moments are sizes, for each element's outermost atoms, however deep those lie. Each is within a sphere whose radius is about 0.4 of its atom's shortest bond, so a change in that bond at the face changes the value by that alone.", "The cut breaks 23.4 La–O (2.61 to 2.87 Å) and 7.8 Cu–O (1.81 to 2.42 Å) bonds per nm², for the two new faces together.", "The slab's two sides differ, so its energy and stress are their means, and any pair of numbers is in the order of the terminations.", "The slab's atoms weren't shaken in DFT, so any distortion that orders the orbitals at the face may have been missed. In our tests with a U on six faces whose ions have a choice of orbitals, shaking lowered two surface energies, by 12 and 23%.", "The slab is bare and stoichiometric. A learned potential (PET-OMat) chose its cut and starting positions, from which r²SCAN relaxed it, with its middle held. A reconstruction may have been missed.", "The remaining notes are on the crystal's structure and ground state.", "r²SCAN can choose the wrong magnetic order, or give one to a crystal that really has none."], "caution": "Some of these results are doubtful; see the notes after them.", "structure": {"cell": {"a": 7.092, "b": 7.483, "c": 8.355, "alpha": 116.67, "beta": 96.7, "gamma": 105.22}, "sites": [["La", "1a", 0, 0, 0], ["La", "1a", -0.0017, 0.4815, 0.9964], ["La", "1a", 0.0009, 0.2417, 0.4864], ["La", "1a", 0.0072, 0.7248, 0.4841], ["La", "1a", 0.5479, 0.2027, 0.1345], ["La", "1a", 0.5516, 0.6879, 0.1378], ["La", "1a", 0.5547, 0.449, 0.6226], ["La", "1a", 0.5581, 0.934, 0.6244], ["Cu", "1a", 0.2778, 0.7157, 0.8116], ["Cu", "1a", 0.2766, 0.2145, 0.8093], ["Cu", "1a", 0.2775, 0.9648, 0.3106], ["O", "1a", 0.2731, 0.8382, 0.0595], ["O", "1a", 0.2792, 0.7246, 0.3102], ["O", "1a", 0.2819, 0.4703, 0.8113], ["O", "1a", 0.2733, 0.96, 0.8094], ["O", "1a", 0.2805, 0.5954, 0.5697], ["O", "1a", 0.2734, 0.3367, 0.0536], ["O", "1a", 0.2755, 0.2052, 0.3111], ["O", "1a", 0.2821, 0.0897, 0.5591], ["O", "1a", 0.6428, 0.0979, 0.3965], ["O", "1a", 0.6454, 0.8563, 0.8952], ["O", "1a", 0.6348, 0.3466, 0.9043], ["O", "1a", 0.6499, 0.6065, 0.4044], ["O", "1a", 0.9047, 0.3286, 0.2191], ["O", "1a", 0.9107, 0.8222, 0.2163], ["O", "1a", 0.9104, 0.5675, 0.7111], ["O", "1a", 0.9204, 0.0864, 0.7212]], "relaxed_in": "r²SCAN", "starting_structure": "a calculated one from the Materials Project", "slab": {"atoms": 162, "thickness_A": 21.6, "surface_cell": {"a": 8.86, "b": 11.58, "gamma": 86.8}}}, "values": {"mean_surface_energy_J_per_m2": 0.91, "ionisation_energy_eV": null, "electron_affinity_eV": null, "mean_tensile_surface_stress_averaged_over_directions_N_per_m": 0.1, "outer_atoms_move_out_from_slab_middle_A": [{"O": -0.25, "Cu": -0.16}, {"O": -0.52}], "moment_within_spheres_of_topmost_atoms_μB": [{"Cu": {"least": 0.01, "greatest": 0.37}}, {"Cu": 0.0}], "their_moment_within_spheres_in_the_crystal_μB": [{"Cu": {"least": 0.01, "greatest": 0.37}}, {"Cu": 0.06}]}, "ground_state": {"method": "r²SCAN", "program": "dft", "energy_above_hull_meV_per_atom": 45, "magnetic_order": "antiferromagnetic"}, "notes_on_the_results": {"notes": ["Once relaxed, the slab seems to have an electric field inside, which tilts its levels from one face to the other. So its levels are unreliable, and aren't given as values.", "Relaxing moves O atoms by up to 2.0 Å, so the values are of a face that has rearranged, and may no longer end as it was cut.", "The slab has next to no gap. That may be because its faces have states of their own or charge passes between them, but also because its d or f electrons have filled other orbitals than in the crystal, so all its values are doubtful.", "The remaining notes are on the crystal's structure and ground state.", "Without a U, the gap in r²SCAN of a compound with moments on an open d shell can be several times too narrow."]}, "run_times": {"this_property": ["The learned potential PET-OMat, first guess at the structure, which DFT may not use (54 atoms): 17 s on 4 vCPUs (AMD EPYC).", "The learned potential PET-OMat, screening and relaxations of candidate slabs, 6 runs: from 10 s (at most 96 atoms) to 21 min (at most 200 atoms, 11 faces) on 16 vCPUs (AMD EPYC), summing to 33 min.", "r²SCAN single point, 15 runs (spin-polarised): from 77 s (108 atoms, 4 k-points, cell with vacuum) to 15 min (162 atoms, 12 k-points, cell with vacuum) on 16 vCPUs (AMD EPYC), summing to 95 min.", "r²SCAN single point, 10 runs (spin-polarised): from 4.1 min (54 atoms, 308 k-points) to 19 min (162 atoms, 28 k-points, cell with vacuum) on 32 vCPUs, summing to 1.9 h.", "r²SCAN relaxation in a fixed cell, 6 runs (spin-polarised, cell with vacuum): from 4.2 min (108 atoms, 6 k-points, 6 steps) to 14 min (162 atoms, 6 k-points, 8 steps) on 16 vCPUs (AMD EPYC), summing to 54 min.", "r²SCAN relaxation in a fixed cell (162 atoms, 20 k-points, spin-polarised, cell with vacuum, 7 steps): 17 min on 32 vCPUs (AMD EPYC).", "r²SCAN single point with band energies (162 atoms, 35 k-points, bands at 17 k-points, spin-polarised, cell with vacuum): 20 min on 32 vCPUs (AMD EPYC).", "r²SCAN single point with band energies, 4 runs (spin-polarised): from 26 s (54 atoms, 12 k-points, bands at 1 k-point) to 20 min (162 atoms, 12 k-points, bands at 17 k-points, cell with vacuum) on 16 vCPUs (AMD EPYC), summing to 37 min.", "HSE06 single point with band energies (54 atoms, 12 k-points, bands at 5 k-points, spin-polarised): 3.1 min on 32 vCPUs (AMD EPYC).", "HSE06 single point, out of memory (108 atoms, 6 k-points, spin-polarised, cell with vacuum): 54 s on 16 vCPUs (AMD EPYC).", "HSE06 single point, 2 runs (108 atoms, 4 k-points, spin-polarised, cell with vacuum): 7.5 to 7.7 min each on 32 vCPUs (AMD EPYC).", "Together these used 149 vCPU-hours.", "These runs were for 5 cuts of its faces together."]}}